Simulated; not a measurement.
{"property": "binding energies and charge levels of a defect pair", "host": "bixbyite Sc₂O₃", "formula": "Sc2O3", "space_group": "Ia-3", "defect": "N on a site of O next to Si on a site of Sc", "symbol": "N_O–Si_Sc", "method": "The defects' values and the gaps are calculated by DFT, and not measured. The main ones are the hybrid HSE06's, with PBE0's and r²SCAN's beside them where those were obtained. The program is the DFT code, a plane-wave PAW code, at 420 eV, with one mean-value k-point in each supercell. In every functional the cell is held at r²SCAN's lattice, and the host's sites and the distances between them are r²SCAN's. At each charge r²SCAN relaxed many starts in the small cell (sites, bonds made or broken, spins and random moves), and the best of those in the main cell. HSE06 then relaxed the best few at the charges that might be stable, with further starts where a carrier might settle on one atom. PBE0, whose gap is wider, relaxed HSE06's lowest states again. Charged cells have Kumagai and Oba's correction (Phys. Rev. B 89, 195205), by our own code, with the static permittivity. Band edges are the perfect crystal's in the same functional, a hybrid's from a coarse mesh plus r²SCAN's change to a fine one, and they aren't shifted to the measured gap. As a check of the size, r²SCAN's lowest structures were relaxed again in the large cell. There is no spin–orbit coupling, dispersion term or vibrational energy. Each run's spin is collinear and fixed. Open shells with no net spin were tried only on dangling bonds in a covalent crystal, or where some moments had turned over by themselves. Holes on separate anions were mostly tried only with parallel spins, so their net spin is undecided.", "known_error": "Against 60 measured levels of pairs, most of them in Si and none a deep one in an oxide, this method's HSE06 missed by 0.09 eV on average and by at most 0.42, so close levels or spins may be in the wrong order, and 14 of the 60 came out metastable or at or beyond a band's edge. Against 18 measured binding energies HSE06 missed by 0.21 eV on average and by at most 0.74, nearly always binding too strongly. Other functionals' values weren't checked against measurements. Levels in wide-gap oxides and nitrides are probably less sure, since they move with the share of exact exchange. The large cell moved about 95% of r²SCAN's levels and bindings by 0.09 eV or less, though it tends to move a layered host's further. Searching 61 defects again, with three times the random moves, found a lower state in HSE06 for 5 of them, by 0.2 to 0.5 eV, and at 7 of 183 stable charges.", "definitions": "The two parts are nearest neighbours of their kinds of site, and an interstitial lies beside its partner or on an atom beside it. A binding energy is the separate parts' energy less the pair's, so it's positive where they attract. At a fixed charge the parts share it in the cheapest way that their counted states allow, which may leave a hole (h⁺) or an electron (e⁻) to the crystal. At a given Fermi level each has its own stable charge, and electrons come and go at that level. A neutral defect is the lowest of its neutral state and its charged ones with their carriers given to the crystal, at the band's edge or self-trapped. Each charge has the lowest sites, shape and spin that were found for it, so a level may join states on unlike sites. Levels are thermodynamic. Stable charges, structures and unlabelled values are HSE06's. A level at or just beyond an edge is of a localised state, and may lie inside the real gap, above all where HSE06's is too narrow. Another functional's values are for the same charges, from its own valence band, and may lie outside its own gap. They're left out where no such state was obtained in it, or its lowest isn't counted. A state isn't counted if a carrier has over 30% of its weight spread on the far half of the atoms, so shallow, hydrogen-like levels are missing, and such a donor or acceptor shows as charged across the gap. Nor is one in which the host breaks down at an extreme charge, by joining its anions with more holes than the parts bring or by further atoms leaving their sites, though most that have a milder charge's shape do count, as do most pairs with v_O at +2. Such states weren't searched in full. A state's energy is its cell's less the perfect cell's, with its electrons exchanged at the valence band's top and no reservoir for its atoms. Its nearest atoms are in Å from its middle. An atom's moment is the spin in its share of the cell, which can be a neighbour's dangling bond's. A small v is a vacancy.", "notes_with_values_in_HSE06_unless_they_name_another_method": ["Some of these results are doubtful; see the notes after them."], "band_gap_eV": {"HSE06": 5.7, "PBE0": 6.45, "r2SCAN": 4.44}, "binding_energies": {"at_fixed_charge": [{"reaction": "N_O(+4) + Si_Sc(+1) + h⁺ → N_O–Si_Sc(+6)", "binding_eV": {"HSE06": 0.98}}, {"reaction": "N_O(+4) + Si_Sc(+1) → N_O–Si_Sc(+5)", "binding_eV": {"HSE06": 0.44, "PBE0": 0.43, "r2SCAN": 0.28, "r2SCAN_in_the_large_cell": 0.24}}, {"reaction": "N_O(+3) + Si_Sc(+1) → N_O–Si_Sc(+4)", "binding_eV": {"HSE06": 1.12, "PBE0": 1.12, "r2SCAN": 0.86, "r2SCAN_in_the_large_cell": 0.78}}, {"reaction": "N_O(+2) + Si_Sc(+1) → N_O–Si_Sc(+3)", "binding_eV": {"HSE06": 0.78, "PBE0": 0.79, "r2SCAN": 0.76, "r2SCAN_in_the_large_cell": 0.73}}, {"reaction": "N_O(+1) + Si_Sc(+1) → N_O–Si_Sc(+2)", "binding_eV": {"HSE06": 0.79, "PBE0": 0.8, "r2SCAN": 0.75, "r2SCAN_in_the_large_cell": 0.73}}, {"reaction": "N_O(0) + Si_Sc(+1) → N_O–Si_Sc(+1)", "binding_eV": {"HSE06": 0.7, "PBE0": 0.7, "r2SCAN": 0.68, "r2SCAN_in_the_large_cell": 0.68}}, {"reaction": "N_O(-1) + Si_Sc(+1) → N_O–Si_Sc(0)", "binding_eV": {"HSE06": 0.76, "PBE0": 0.78, "r2SCAN": 0.71, "r2SCAN_in_the_large_cell": 0.72}}, {"reaction": "N_O(-1) + Si_Sc(-1) → N_O–Si_Sc(-2)", "binding_eV": {"HSE06": 0.49, "PBE0": 0.49, "r2SCAN": 0.48, "r2SCAN_in_the_large_cell": 0.47}}], "by_fermi_level_in_HSE06": [{"fermi_level": "the host's own trapped hole's", "reaction": "N_O(+4) + Si_Sc(+1) → N_O–Si_Sc(+6) + e⁻", "binding_eV": {"HSE06": 0.98}}, {"fermi_level": "mid-gap", "reaction": "N_O(-1) + Si_Sc(+1) → N_O–Si_Sc(0)", "binding_eV": {"HSE06": 0.76}}, {"fermi_level": "the conduction band's bottom", "reaction": "N_O(-1) + Si_Sc(-1) → N_O–Si_Sc(-2)", "binding_eV": {"HSE06": 0.49}}], "between_neutral_defects_in_HSE06": {"binding_eV": {"HSE06": 3.93}, "with_their_carriers_in_the_crystal": []}, "further_apart_in_r2SCAN": {"charge": 0, "about": "Some pairings beyond nearest neighbours, on the nearest pair's kinds of site, each relaxed once at its spin, with no search. A negative energy means that it's bound more strongly.", "pairings": [{"sites_apart_Å": 3.68, "energy_above_the_nearest_pair_eV": {"r2SCAN": 0.61}}, {"sites_apart_Å": 3.9, "energy_above_the_nearest_pair_eV": {"r2SCAN": 0.52}}, {"sites_apart_Å": 4.16, "energy_above_the_nearest_pair_eV": {"r2SCAN": 0.58}}, {"sites_apart_Å": 4.17, "energy_above_the_nearest_pair_eV": {"r2SCAN": 0.59}}, {"sites_apart_Å": 4.18, "energy_above_the_nearest_pair_eV": {"r2SCAN": 0.62}}, {"sites_apart_Å": 4.2, "energy_above_the_nearest_pair_eV": {"r2SCAN": 0.56}}, {"sites_apart_Å": 4.65, "energy_above_the_nearest_pair_eV": {"r2SCAN": 0.56}}, {"sites_apart_Å": 4.8, "energy_above_the_nearest_pair_eV": {"r2SCAN": 0.7}}]}}, "stable_charges_in_HSE06": [6, 5, 4, 3, 2, 1, 0, -2], "charge_transition_levels": [{"transition": "(+6/+5)", "above_valence_band_eV": {"HSE06": 0.73, "PBE0": 1.1, "r2SCAN": -0.07, "r2SCAN_in_the_large_cell": -0.1}, "below_conduction_band_in_HSE06_eV": 4.97}, {"transition": "(+5/+4)", "above_valence_band_eV": {"HSE06": 0.77, "PBE0": 1.14, "r2SCAN": -0.03, "r2SCAN_in_the_large_cell": 0.05}, "below_conduction_band_in_HSE06_eV": 4.93}, {"transition": "(+4/+3)", "above_valence_band_eV": {"HSE06": 1.49, "PBE0": 1.86, "r2SCAN": 0.54, "r2SCAN_in_the_large_cell": 0.53}, "below_conduction_band_in_HSE06_eV": 4.21}, {"transition": "(+3/+2)", "above_valence_band_eV": {"HSE06": 1.86, "PBE0": 2.24, "r2SCAN": 1.09, "r2SCAN_in_the_large_cell": 1.11}, "below_conduction_band_in_HSE06_eV": 3.83}, {"transition": "(+2/+1)", "above_valence_band_eV": {"HSE06": 1.96, "PBE0": 2.34, "r2SCAN": 1.03, "r2SCAN_in_the_large_cell": 1.03}, "below_conduction_band_in_HSE06_eV": 3.73}, {"transition": "(+1/0)", "above_valence_band_eV": {"HSE06": 2.12, "PBE0": 2.51, "r2SCAN": 1.42, "r2SCAN_in_the_large_cell": 1.42}, "below_conduction_band_in_HSE06_eV": 3.57}, {"transition": "(0/-2)", "above_valence_band_eV": {"HSE06": 5.22, "PBE0": 5.61, "r2SCAN": 4.43, "r2SCAN_in_the_large_cell": 4.43}, "below_conduction_band_in_HSE06_eV": 0.48}], "levels_of_metastable_charges_between": [{"transition": "(0/-1)", "above_valence_band_eV": {"HSE06": 5.4, "r2SCAN": 4.51}, "below_conduction_band_in_HSE06_eV": 0.3}, {"transition": "(-1/-2)", "above_valence_band_eV": {"HSE06": 5.04, "r2SCAN": 4.35}, "below_conduction_band_in_HSE06_eV": 0.65}], "parts_alone": {"N_O": {"stable_charges_in_HSE06": [4, 2, 0, -1], "charge_transition_levels": [{"transition": "(+4/+2)", "above_valence_band_eV": {"HSE06": 1.3, "PBE0": 1.68, "r2SCAN": 0.5, "r2SCAN_in_the_large_cell": 0.53}, "below_conduction_band_in_HSE06_eV": 4.39}, {"transition": "(+2/0)", "above_valence_band_eV": {"HSE06": 1.87, "PBE0": 2.25, "r2SCAN": 1.02, "r2SCAN_in_the_large_cell": 1.05}, "below_conduction_band_in_HSE06_eV": 3.83}, {"transition": "(0/-1)", "above_valence_band_eV": {"HSE06": 2.19, "PBE0": 2.58, "r2SCAN": 1.45, "r2SCAN_in_the_large_cell": 1.45}, "below_conduction_band_in_HSE06_eV": 3.51}], "levels_of_metastable_charges_between": [{"transition": "(+4/+3)", "above_valence_band_eV": {"HSE06": 1.45, "PBE0": 1.83, "r2SCAN": 0.55, "r2SCAN_in_the_large_cell": 0.59}, "below_conduction_band_in_HSE06_eV": 4.25}, {"transition": "(+3/+2)", "above_valence_band_eV": {"HSE06": 1.15, "PBE0": 1.53, "r2SCAN": 0.44, "r2SCAN_in_the_large_cell": 0.48}, "below_conduction_band_in_HSE06_eV": 4.54}, {"transition": "(+2/+1)", "above_valence_band_eV": {"HSE06": 1.87, "PBE0": 2.25, "r2SCAN": 1.09, "r2SCAN_in_the_large_cell": 1.11}, "below_conduction_band_in_HSE06_eV": 3.83}, {"transition": "(+1/0)", "above_valence_band_eV": {"HSE06": 1.87, "PBE0": 2.24, "r2SCAN": 0.96, "r2SCAN_in_the_large_cell": 0.99}, "below_conduction_band_in_HSE06_eV": 3.83}]}, "Si_Sc": {"stable_charges_in_HSE06": [1, -1], "charge_transition_levels": [{"transition": "(+1/-1)", "above_valence_band_eV": {"HSE06": 5.08, "PBE0": 5.47, "r2SCAN": 4.31, "r2SCAN_in_the_large_cell": 4.31}, "below_conduction_band_in_HSE06_eV": 0.61}], "levels_of_metastable_charges_between": [{"transition": "(+1/0)", "above_valence_band_eV": {"HSE06": 5.36, "PBE0": 5.74, "r2SCAN": 4.43, "r2SCAN_in_the_large_cell": 4.43}, "below_conduction_band_in_HSE06_eV": 0.34}, {"transition": "(0/-1)", "above_valence_band_eV": {"HSE06": 4.81, "PBE0": 5.19, "r2SCAN": 4.19, "r2SCAN_in_the_large_cell": 4.18}, "below_conduction_band_in_HSE06_eV": 0.89}]}}, "states": [{"method": "HSE06", "charge": 6, "stable_for_fermi_levels_eV": [0.0, 0.73], "net_spin_μB": 0, "structure": "One N lies between the sites, with 2 O at 1.24 to 1.25 Å. One Si lies between the sites, with 5 O at 1.68 to 1.82 Å and 2 Sc at 2.60 to 2.61 Å. A 6-fold site of Sc is empty, 1.15 Å from the N and 1.77 Å from the Si. A 4-fold site of O is empty, 2.35 Å from the N and 2.48 Å from the Si. The two empty sites are 2.12 Å apart. Those two atoms are 2.90 Å apart. Of the host's other atoms, these have drawn apart: Sc–O from 2.16 to 2.87 Å.", "energy_eV": {"HSE06": 1678.973}, "of_which_Kumagai_Oba_correction_eV": 3.058, "nearest_atoms": ["N 0.02 -0.11 1.41", "Si 0.53 -0.60 -1.40", "O -0.27 -1.23 1.84", "O 1.10 0.36 1.84", "O 1.50 0.67 -0.90", "O -0.84 -1.43 -0.89", "O 1.15 -1.31 -2.84", "O -0.45 0.49 -2.41", "O 1.61 -1.80 -0.56", "Sc -2.59 2.17 0.85", "Sc 0.46 2.29 -1.88", "Sc -2.32 -0.17 -1.80", "O -3.44 0.68 -0.40", "Sc 3.10 -0.79 -1.75", "Sc 0.44 -3.19 -1.76", "O -0.92 2.91 1.69", "Sc 0.31 2.16 3.26"], "next_state_found": {"method": "HSE06", "higher_by_eV": {"HSE06": 0.12}, "net_spin_μB": 0, "structure": "One N lies between the sites, with 2 O at 1.24 to 1.25 Å and 2 Sc at 2.71 to 2.72 Å. One Si lies between the sites, with 5 O at 1.67 to 1.82 Å and 2 Sc at 2.61 Å. A 6-fold site of Sc is empty, 1.48 Å from the N and 1.77 Å from the Si. A 4-fold site of O is empty, 3.29 Å from the N and 2.48 Å from the Si. The two empty sites are 2.12 Å apart. Those two atoms are 3.14 Å apart. Of the host's other atoms, these have drawn apart: Sc–O from 2.16 to 2.86 Å."}}, {"method": "HSE06", "charge": 5, "stable_for_fermi_levels_eV": [0.73, 0.77], "net_spin_μB": 1, "structure": "One N lies between the sites, with 2 O at 1.30 Å and 1 Si at 1.76 Å. One Si lies 0.80 Å from a 6-fold site of Sc, with 3 O at 1.60 to 1.61 Å and 1 N at 1.76 Å. A 4-fold site of O is empty, 2.58 Å from the N and 2.40 Å from the Si. Those two atoms are 1.76 Å apart. Its largest moments, in μB, are 0.54 on N, 0.19 on O and 0.19 on O.", "energy_eV": {"HSE06": 1679.703}, "of_which_Kumagai_Oba_correction_eV": 2.234, "nearest_atoms": ["N 0.31 -0.37 1.14", "Si 0.62 -0.73 -0.55", "O 1.08 0.45 1.77", "O -0.41 -1.23 1.79", "O 1.65 -1.96 -0.65", "O 1.39 0.60 -1.02", "O -0.82 -1.30 -1.01", "Sc -2.59 2.15 0.62", "Sc -2.21 -0.10 -2.16", "Sc 0.44 2.18 -2.19", "O -3.35 0.66 -0.66", "O -0.59 0.68 -3.18", "O -0.92 2.86 1.47", "Sc 2.96 -0.84 -2.11", "Sc 0.40 -3.04 -2.15", "O 1.30 -1.50 -3.26"], "next_state_found": {"method": "HSE06", "higher_by_eV": {"HSE06": 0.42}, "net_spin_μB": 1, "structure": "One Si lies 0.79 Å from a 6-fold site of Sc, with 3 O at 1.60 to 1.61 Å and 1 N at 1.79 Å. One N lies between the sites, with 2 O at 1.30 to 1.33 Å, 1 Si at 1.79 Å and 2 Sc at 2.72 to 2.80 Å. A 4-fold site of O is empty, 2.63 Å from the Si and 1.97 Å from the N. Those two atoms are 1.79 Å apart. Its largest moments, in μB, are 0.49 on N, 0.22 on O and 0.19 on O."}}, {"method": "HSE06", "charge": 4, "stable_for_fermi_levels_eV": [0.77, 1.49], "net_spin_μB": 0, "structure": "One Si lies 0.67 Å from a 6-fold site of Sc, with 3 O at 1.62 Å and 1 N at 1.77 Å. One N lies between the sites, with 2 O at 1.43 to 1.44 Å, 1 Si at 1.77 Å and 2 Sc at 2.50 to 2.70 Å. A 4-fold site of O is empty, 2.53 Å from the Si and 1.78 Å from the N. Those two atoms are 1.77 Å apart.", "energy_eV": {"HSE06": 1680.473}, "of_which_Kumagai_Oba_correction_eV": 1.384, "nearest_atoms": ["Si 0.45 -0.30 -1.21", "N 0.17 -0.63 0.50", "O 1.36 -1.32 0.89", "O -0.88 -1.62 0.42", "O 1.07 -1.66 -1.85", "O -0.88 0.39 -1.81", "O 1.63 0.78 -1.49", "Sc 0.42 2.09 2.37", "Sc -1.82 -0.52 2.01", "Sc -2.33 1.76 -0.71", "O -3.08 0.55 0.77", "O -1.05 0.86 3.26", "O 1.15 2.97 0.71", "Sc 0.29 -3.08 1.65", "Sc 2.52 -0.45 -3.20", "Sc 0.35 2.15 -2.76"], "next_state_found": {"method": "HSE06", "higher_by_eV": {"HSE06": 0.25}, "net_spin_μB": 0, "structure": "One N lies between the sites, with 2 O at 1.43 Å, 1 Si at 1.76 Å and 2 Sc at 2.58 Å. One Si lies 0.72 Å from a 6-fold site of Sc, with 3 O at 1.62 Å and 1 N at 1.76 Å. A 4-fold site of O is empty, 1.51 Å from the N and 2.63 Å from the Si. Those two atoms are 1.76 Å apart."}}, {"method": "HSE06", "charge": 3, "stable_for_fermi_levels_eV": [1.49, 1.86], "net_spin_μB": 1, "structure": "One N lies between the sites, with 1 O at 1.37 Å, 1 Si at 1.78 Å and 1 Sc at 2.25 Å. One Si lies 0.58 Å from a 6-fold site of Sc, with 3 O at 1.63 to 1.66 Å and 1 N at 1.78 Å. A 4-fold site of O is empty, 1.30 Å from the N and 2.63 Å from the Si. Those two atoms are 1.78 Å apart. Its largest moments, in μB, are 0.72 on N and 0.19 on O.", "energy_eV": {"HSE06": 1681.96}, "of_which_Kumagai_Oba_correction_eV": 0.741, "nearest_atoms": ["N 0.25 0.35 -0.35", "Si 0.77 -0.75 0.95", "O 1.46 0.80 -0.80", "O -0.37 -1.71 1.60", "O 1.82 0.12 1.86", "O 1.62 -1.76 -0.05", "Sc 0.09 1.96 -1.91", "Sc -2.03 -0.75 -2.26", "Sc -1.99 1.93 0.84", "O -0.75 0.89 2.10", "O -0.61 0.51 -3.20", "O -2.79 -1.61 -0.60", "O -0.60 3.06 -0.28"], "next_state_found": {"method": "HSE06", "higher_by_eV": {"HSE06": 0.34}, "net_spin_μB": 1, "structure": "One Si lies 0.56 Å from a 6-fold site of Sc, with 3 O at 1.62 to 1.66 Å and 1 N at 1.78 Å. One N lies between the sites, with 1 O at 1.38 Å, 1 Si at 1.78 Å and 2 Sc at 2.24 to 2.86 Å. A 4-fold site of O is empty, 2.62 Å from the Si and 1.29 Å from the N. Those two atoms are 1.78 Å apart. Its largest moments, in μB, are 0.73 on N and 0.16 on O."}}, {"method": "HSE06", "charge": 2, "stable_for_fermi_levels_eV": [1.86, 1.96], "net_spin_μB": 0, "structure": "One N lies between the sites, with 1 O at 1.55 Å, 1 Si at 1.72 Å and 3 Sc at 2.20 to 2.83 Å. One Si lies 0.48 Å from a 6-fold site of Sc, with 3 O at 1.65 to 1.67 Å and 1 N at 1.72 Å. A 4-fold site of O is empty, 1.07 Å from the N and 2.50 Å from the Si. Those two atoms are 1.72 Å apart.", "energy_eV": {"HSE06": 1683.821}, "of_which_Kumagai_Oba_correction_eV": 0.275, "nearest_atoms": ["N 0.12 0.28 -0.35", "Si 0.80 -0.70 0.89", "O 1.54 0.76 -0.75", "O -0.30 -1.67 1.65", "O 1.72 -1.78 0.00", "O 1.85 0.14 1.88", "Sc -1.84 -0.71 -2.14", "Sc 0.21 1.92 -1.81", "Sc -1.80 1.90 0.89", "O -0.73 0.98 2.33", "O -2.70 -1.61 -0.54", "O -0.50 0.54 -3.21", "O -0.49 3.12 -0.22"], "next_state_found": {"method": "HSE06", "higher_by_eV": {"HSE06": 0.42}, "net_spin_μB": 0, "structure": "One O lies between the sites, with 1 N at 1.55 Å, 1 Si at 1.67 Å, 1 Sc at 2.23 Å and 5 O at 2.56 to 2.87 Å. One N lies on a 4-fold site of O, with 1 O at 1.55 Å and 3 Sc at 2.07 to 2.23 Å. One Si lies 0.53 Å from a 6-fold site of Sc, with 4 O at 1.65 to 1.67 Å. A 4-fold site of O is empty, 1.22 Å from the O, 2.60 Å from the N and 2.57 Å from the Si."}}, {"method": "HSE06", "charge": 1, "stable_for_fermi_levels_eV": [1.96, 2.12], "net_spin_μB": 1, "structure": "One N lies 0.55 Å from a 4-fold site of O, with 1 Si at 1.77 Å, 3 Sc at 2.33 to 2.42 Å and 7 O at 2.54 to 2.96 Å. One Si lies 0.34 Å from a 6-fold site of Sc, with 3 O at 1.68 to 1.69 Å and 1 N at 1.77 Å. Those two atoms are 1.77 Å apart. Its largest moments, in μB, are 0.80 on N and 0.11 on O.", "energy_eV": {"HSE06": 1685.786}, "of_which_Kumagai_Oba_correction_eV": 0.04, "nearest_atoms": ["N -0.60 0.37 -0.53", "Si 0.60 -0.37 0.53", "O 1.55 -1.46 -0.33", "O -0.38 -1.42 1.41", "O 1.67 0.42 1.58", "Sc -1.88 -0.43 -2.30", "Sc -1.88 2.08 0.60", "Sc 0.25 2.10 -1.98", "O 1.76 1.15 -1.01", "O -0.84 1.26 2.13", "O -2.85 -1.42 -0.78", "O -0.53 0.78 -3.40", "O -0.53 3.32 -0.44"], "next_state_found": {"method": "HSE06", "higher_by_eV": {"HSE06": 0.26}, "net_spin_μB": 1, "structure": "One N lies 0.35 Å from a 4-fold site of O, with 1 Si at 1.85 Å, 3 Sc at 2.20 to 2.34 Å and 5 O at 2.47 to 2.77 Å. One Si lies on a 6-fold site of Sc, with 5 O at 1.81 to 1.90 Å and 1 N at 1.85 Å. Those two atoms are 1.85 Å apart. Its largest moments, in μB, are 0.81 on N."}}, {"method": "HSE06", "charge": 0, "stable_for_fermi_levels_eV": [2.12, 5.22], "net_spin_μB": 0, "structure": "One N lies 0.44 Å from a 4-fold site of O, with 1 Si at 1.74 Å, 3 Sc at 2.20 to 2.24 Å and 3 O at 2.76 to 2.84 Å. One Si lies on a 6-fold site of Sc, with 3 O at 1.70 to 1.72 Å and 1 N at 1.74 Å. Those two atoms are 1.74 Å apart.", "energy_eV": {"HSE06": 1687.909}, "of_which_Kumagai_Oba_correction_eV": 0, "nearest_atoms": ["N -0.57 0.40 -0.52", "Si 0.57 -0.40 0.52", "O -0.33 -1.50 1.46", "O 1.58 -1.49 -0.31", "O 1.70 0.37 1.57", "Sc -1.76 -0.47 -2.16", "Sc 0.33 1.93 -1.84", "Sc -1.76 1.92 0.60", "O -0.77 1.18 2.20", "O 2.02 1.19 -1.06", "O -0.45 3.27 -0.37", "O -0.45 0.70 -3.39"], "next_state_found": {"method": "HSE06", "higher_by_eV": {"HSE06": 0.06}, "net_spin_μB": 0, "structure": "One N lies on a 4-fold site of O, with 1 Si at 1.70 Å, 3 Sc at 2.14 to 2.18 Å and 2 O at 2.69 to 2.75 Å. One Si lies 0.35 Å from a 6-fold site of Sc, with 1 N at 1.70 Å and 3 O at 1.70 to 1.72 Å. Those two atoms are 1.70 Å apart."}}, {"method": "HSE06", "charge": -1, "stable_for_fermi_levels_eV": null, "net_spin_μB": 1, "structure": "One N lies 0.42 Å from a 4-fold site of O, with 1 Si at 1.73 Å, 3 Sc at 2.19 to 2.23 Å and 2 O at 2.76 to 2.77 Å. One Si lies 0.33 Å from a 6-fold site of Sc, with 3 O at 1.69 to 1.70 Å and 1 N at 1.73 Å. Those two atoms are 1.73 Å apart. Its largest moments, in μB, are 0.29 on Sc and 0.28 on Sc.", "energy_eV": {"HSE06": 1693.308}, "of_which_Kumagai_Oba_correction_eV": 0.14}, {"method": "HSE06", "charge": -2, "stable_for_fermi_levels_eV": [5.22, 5.7], "net_spin_μB": 0, "structure": "One N lies on a 4-fold site of O, with 1 Si at 1.69 Å, 3 Sc at 2.11 to 2.21 Å and 1 O at 2.73 Å. One Si lies between the sites, with 1 N at 1.69 Å, 2 O at 1.69 to 1.72 Å and 2 Sc at 2.70 to 2.71 Å. A 6-fold site of Sc is empty, 1.92 Å from the N and 1.24 Å from the Si. Those two atoms are 1.69 Å apart.", "energy_eV": {"HSE06": 1698.35}, "of_which_Kumagai_Oba_correction_eV": 0.481, "nearest_atoms": ["N -0.88 -0.63 -0.35", "Si 0.73 -0.13 -0.14", "O 1.22 -0.62 1.40", "O 1.44 1.36 -0.59", "Sc -2.26 -1.98 0.49", "Sc -2.26 0.45 -1.58", "Sc -0.12 -1.99 -1.91", "O -1.58 1.66 1.95", "O 1.46 2.06 2.11", "O -1.21 2.13 -1.07", "Sc 2.61 -2.02 0.36", "Sc 2.50 0.23 -2.26", "O -3.60 -1.12 -0.88", "O -1.35 -0.65 -3.14", "O -1.35 -3.42 -0.79"], "next_state_found": {"method": "HSE06", "higher_by_eV": {"HSE06": 0.46}, "net_spin_μB": 0, "structure": "One Si lies between the sites, with 2 O at 1.72 to 1.78 Å and 1 N at 1.80 Å. One N lies 0.52 Å from a 4-fold site of O, with 1 Si at 1.80 Å, 3 Sc at 2.13 to 2.23 Å and 2 O at 2.53 to 2.77 Å. A 6-fold site of Sc is empty, 1.00 Å from the Si and 1.68 Å from the N. Those two atoms are 1.80 Å apart."}}, {"method": "HSE06", "charge": -3, "stable_for_fermi_levels_eV": null, "net_spin_μB": 1, "structure": "One N lies on a 4-fold site of O, with 1 Si at 1.71 Å and 3 Sc at 2.08 to 2.16 Å. One Si lies between the sites, with 1 N at 1.71 Å and 1 O at 1.72 Å. A 6-fold site of Sc is empty, 2.03 Å from the N and 1.04 Å from the Si. Those two atoms are 1.71 Å apart. Its largest moments, in μB, are 0.46 on Si and 0.11 on Sc.", "energy_eV": {"HSE06": 1704.327}, "of_which_Kumagai_Oba_correction_eV": 1.013}, {"method": "HSE06", "charge": -4, "stable_for_fermi_levels_eV": null, "net_spin_μB": 0, "structure": "One N lies on a 4-fold site of O, with 1 Si at 1.76 Å and 3 Sc at 2.08 to 2.14 Å. One Si lies 0.95 Å from a 6-fold site of Sc, with 1 N at 1.76 Å and 1 O at 1.77 Å. Those two atoms are 1.76 Å apart.", "energy_eV": {"HSE06": 1710.344}, "of_which_Kumagai_Oba_correction_eV": 1.726}, {"method": "HSE06", "charge": -5, "stable_for_fermi_levels_eV": null, "net_spin_μB": 1, "structure": "One Si lies between the sites, with 1 N at 1.69 Å, 1 O at 1.77 Å and 3 Sc at 2.53 to 2.75 Å. One N lies between the sites, with 1 Si at 1.69 Å, 3 Sc at 2.02 to 2.22 Å and 2 O at 2.54 to 2.55 Å. A 6-fold site of Sc is empty, 1.40 Å from the Si and 2.09 Å from the N. A 4-fold site of O is empty, 1.19 Å from the Si and 1.97 Å from the N. The two empty sites are 2.08 Å apart. Those two atoms are 1.69 Å apart. Its largest moments, in μB, are 0.24 on Sc, 0.19 on Si, 0.19 on Sc and 0.11 on Sc.", "energy_eV": {"HSE06": 1717.101}, "of_which_Kumagai_Oba_correction_eV": 2.614}, {"method": "HSE06", "charge": -6, "stable_for_fermi_levels_eV": null, "net_spin_μB": 0, "structure": "One Si lies between the sites, with 1 N at 1.72 Å, 1 O at 1.88 Å and 3 Sc at 2.45 to 2.78 Å. One N lies between the sites, with 1 Si at 1.72 Å, 3 Sc at 2.00 to 2.22 Å and 2 O at 2.50 to 2.57 Å. A 6-fold site of Sc is empty, 1.42 Å from the Si and 2.06 Å from the N. A 4-fold site of O is empty, 1.18 Å from the Si and 1.97 Å from the N. The two empty sites are 2.08 Å apart. Those two atoms are 1.72 Å apart.", "energy_eV": {"HSE06": 1723.261}, "of_which_Kumagai_Oba_correction_eV": 3.71}], "search": {"charges_tried": [-6, -5, -4, -3, -2, -1, 0, 1, 2, 3, 4, 5, 6, 7, 8], "r2SCAN_relaxations_in_the_small_cell": 982, "r2SCAN_relaxations_in_the_main_cell": 118, "HSE06_relaxations": 49}, "host_crystal": {"lattice": "relaxed in r²SCAN", "primitive_cell_Å": ["4.9176 4.9176 4.9176", "4.9176 -4.9176 -4.9176", "-4.9176 4.9176 -4.9176"], "atoms_Å": ["Sc 0.0000 0.0000 0.0000", "Sc 0.0000 4.9176 0.0000", "Sc 0.0000 0.0000 -4.9176", "Sc 4.9176 0.0000 0.0000", "Sc -2.1054 4.9176 -2.4588", "Sc 7.0231 0.0000 -2.4588", "Sc 2.1054 0.0000 -2.4588", "Sc 2.8122 4.9176 -2.4588", "Sc 2.4588 2.8122 0.0000", "Sc 2.4588 2.1054 -4.9176", "Sc 7.3764 2.1054 0.0000", "Sc -2.4588 2.8122 -4.9176", "Sc 0.0000 2.4588 -7.0231", "Sc 4.9176 2.4588 2.1054", "Sc 4.9176 2.4588 -2.8122", "Sc 0.0000 2.4588 -2.1054", "O 0.9392 1.3915 -3.6275", "O 3.9784 3.5261 -1.2901", "O -0.9392 3.5261 -3.6275", "O 5.8568 1.3915 -1.2901", "O 0.9392 8.4438 -1.2901", "O 3.9784 -3.5261 -3.6275", "O -0.9392 6.3091 -1.2901", "O 5.8568 -1.3915 -3.6275", "O 1.2901 5.8568 -3.5261", "O 3.6275 -0.9392 -1.3915", "O 1.2901 3.9784 -1.3915", "O 3.6275 0.9392 -3.5261", "O 3.6275 5.8568 3.5261", "O 1.2901 -0.9392 -8.4438", "O 3.6275 3.9784 1.3915", "O 1.2901 0.9392 -6.3091", "O 1.3915 6.2077 0.9392", "O 3.5261 -1.2901 -5.8568", "O 3.5261 6.2077 -0.9392", "O 1.3915 -1.2901 -3.9784", "O 3.5261 3.6275 -3.9784", "O 1.3915 1.2901 -0.9392", "O 1.3915 3.6275 -5.8568", "O 3.5261 1.2901 0.9392"], "static_permittivity_in_r2SCAN_xx_yy_zz": [15.6, 15.6, 15.6], "supercells": {"small": {"atoms": 80, "nearest_image_Å": 9.8}, "main": {"atoms": 160, "nearest_image_Å": 13.9, "matrix": [[1, 2, 1], [-2, -1, -1], [-1, 0, 1]], "k_point": [-0.02, -0.23, 0.5]}, "large": {"atoms": 320, "nearest_image_Å": 17}}}, "notes_on_the_results": {"notes_with_values_in_HSE06_unless_they_name_another_method": ["N_O–Si_Sc(+6) has a charge correction of 3.1 eV, so its energy is less sure.", "N_O–Si_Sc(+6) fits a point charge poorly, so its correction may be off by 0.2 eV, by a rough estimate.", "N_O–Si_Sc(+6) has a state in which atoms of the host have joined or left their sites, which isn't counted, whether the host or a guest holds the further holes. It would lie under the less positive charges for a Fermi level below 0.85 eV. The state that is given lies 0.20 eV above it.", "In HSE06 the host traps a hole by itself, 0.19 eV from the band's edge, so a further one that a defect holds no more than 0.05 eV deeper isn't counted."]}, "run_times": ["search of many r²SCAN relaxations, four at a time, in the small cell, 18 runs (80 atoms): 877 to 2,514 s each on 16 vCPUs (AMD EPYC, Intel Xeon).", "r²SCAN relaxation, in the main cell, 127 runs: 52 to 409 s each on 8 vCPUs (AMD EPYC, Intel Xeon).", "HSE06 band edges, in the primitive cell (40 atoms): 11 s on 32 vCPUs (AMD EPYC).", "r²SCAN band edges, in the primitive cell, 2 runs (40 atoms): 11 to 17 s each on 32 vCPUs (AMD EPYC).", "HSE06 relaxation, in the main cell, 50 runs: 6 to 21 s each on one H100.", "r²SCAN relaxation, in the large cell, 9 runs: 5 to 11 s each on one H100.", "PBE0 relaxation, in the main cell, 9 runs: 6 to 11 s each on one H100.", "PBE0 band edges, in the primitive cell (40 atoms): 13 s on 32 vCPUs (AMD EPYC)."]}